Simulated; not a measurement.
{"formula": "CsRb2Au3", "space_group": "P4/mmm", "property": "refractive index and optical absorption", "method": {"name": "r²SCAN with spin–orbit coupling, by independent particles, with the shift that would give HSE06's gap without the coupling, and without excitons, local fields or phonons", "program": "dft", "known_error": "In our tests it missed 15 measured gaps of compounds of Tl, Pb or Bi by 0.4 eV on average, mostly too low, and eight refractive indices were 4% too high."}, "notes": ["Each transition is smeared by 0.1 eV, which limits how well an onset is placed.", "The remaining notes are on the crystal's structure and ground state.", "In an intermetallic compound, boride, carbide or silicide of a transition metal, the gap in r²SCAN can be too wide as well as too narrow."], "caution": "Some of these results are doubtful; see the notes after them.", "values": {"refractive_index_at_long_wavelengths": 2.55, "electronic_permittivity": 6.51, "refractive_index_at_589_nm": 3.22, "refractive_index_at_589_nm_by_polarisation": {"across c": 3.21, "along c": 3.24}, "birefringence_at_long_wavelengths": 0.026, "birefringence_at_589_nm": 0.03, "abbe_number": null, "onset_of_direct_absorption_at_1_per_μm_eV": 1.52, "onset_above_band_gap_eV": 0.98, "onset_of_direct_absorption_at_10_per_μm_eV": 2.08, "direct_absorption_at_589_nm_per_μm": 11, "efficiency_of_an_ideal_solar_cell_0.5_μm_thick_by_direct_absorption_percent": 7.1}, "structure": {"cell": {"a": 4.156, "c": 12.449}, "sites": [["Cs", "1a", 0, 0, 0], ["Rb", "2g", 0, 0, 0.338], ["Au", "1d", 0.5, 0.5, 0.5], ["Au", "2h", 0.5, 0.5, 0.1791]], "relaxed_in": "r²SCAN", "starting_structure": "a calculated one from the Alexandria database"}, "ground_state": {"method": "r²SCAN", "program": "dft", "energy_above_hull_meV_per_atom": 19, "magnetic_order": "none"}, "notes_on_the_results": {"notes": ["Every transition is moved down by 0.09 eV, which without the coupling would make the least direct gap 1.74 eV, as in HSE06. The coupling narrows r²SCAN's least direct gap by 0.44 eV, to 1.39 eV, which the shift makes 1.30 eV. It narrows r²SCAN's band gap by 0.04 eV, and the same change turns the 0.58 eV in HSE06 into 0.54 eV.", "The polarisations' onsets lie close together: their spread, from where one reaches 1 per μm to where all do, is 0.02 eV.", "Up to 8 eV, the mean ε₂, smoothed by 0.1 eV, has peaks of 10 at 3.3 eV and 2.5 at 7.5 eV.", "Light of 589 nm lies above the direct gap, so the index there is the real part of a complex one, which we haven't tested and which can change fast with the wavelength. The mean index rises by 0.0194 from 656 to 486 nm, for an Abbe number of 114.3, which doesn't count, since the crystal absorbs at or near those wavelengths.", "Sunlight (AM1.5G) offers 65.3 mA/cm² above the band gap of 0.54 eV, of which a film 500 nm thick on a mirror, with no reflection at its front, absorbs 29.8 by direct transitions. With only the radiative loss of a perfect absorber with that gap, a film's efficiency would be 7.1%. With so indirect a gap a real film also absorbs with a phonon's help, as silicon does, and could be far more efficient.", "Without the coupling, by the same functional and shift, absorption would reach 1 per μm at 1.77 eV, which is 1.19 eV above its band gap of 0.58 eV; at 589 nm the absorption would be 5.6 per μm and the index 3.18; a film's efficiency would be 5.2%.", "The onsets share the error of HSE06's gap. In our tests on 27 semiconductors to which it gave under 1 eV, HSE06 missed the measured gap by 0.2 eV on average."]}, "run_times": {"this_property": ["r²SCAN single point, 2 runs (6 atoms): 8 s (50 k-points) and 10 s (243 k-points) on 4 vCPUs (Intel Xeon).", "HSE06 single point with band energies (6 atoms, 147 k-points, bands at 4 k-points): 31 s on 16 vCPUs (Intel Xeon).", "r²SCAN+SOC single point with band energies (6 atoms, 50 k-points, with a search for the band edges over many further k-points): 10 s on 16 vCPUs (Intel Xeon).", "r²SCAN+SOC single point with independent-particle optics (6 atoms, 128 k-points, 8,192-point k-mesh for the optics, 160 bands): 6.4 min on 16 vCPUs (Intel Xeon).", "r²SCAN single point with independent-particle optics (6 atoms, 128 k-points, 8,192-point k-mesh for the optics, 80 bands): 52 s on 16 vCPUs (Intel Xeon).", "r²SCAN single point with independent-particle optics (6 atoms, 100 k-points, 50-point k-mesh for the optics, 80 bands, k·p interpolation between the k-points): 21 s on 4 vCPUs (Intel Xeon).", "Together these used 2.2 vCPU-hours."]}}